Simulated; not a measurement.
{"series": "Scattering at the faces of Rh (fcc), with one adsorbed F in the cell", "what_changes": "the face", "about": "These values are gathered from the members' own records, and the series may have further members that aren't given here. A pair of members is compared in the methods that have both. The methods disagree on it if two put it in opposite orders, each by more than any stated margin, and it's otherwise too close to tell if one is within that margin. Signs are counted likewise. A percentage is null where the mean size is within the margin. Agreement between methods doesn't show that they're right.", "quantities": [{"quantity": "the defect's cross-section, in Å²", "methods_and_checks": ["Plane-wave PAW DFT in the DFT code gave the probabilities with which the face reflects each Bloch state at the Fermi level of a half-infinite crystal into each other one. Boltzmann's equation then gave what that costs a current along the face, with the crystal's own band velocities and one mean free path for all states. Nothing is fitted. Structures were relaxed in r²SCAN (with rVV10 under a sheet), in cells about 1 nm wide, but for steps and ordered layers. A learned potential first relaxed any defects and roughness, and annealed or melted any cover that was laid at random, which may have ordered. All methods share those structures. Faces and their endings were chosen by their geometry, and not by their energies. drift_lost is 0 for a face that keeps every electron's velocity along it, and 1 for a diffuse one, and it passes 1 where electrons are turned back. One minus it is the specularity that gives a thick film the same resistivity under Fuchs' boundary condition on this crystal's own Fermi surface. That isn't the one that the free-electron formula would fit, nor the share that keeps its wavevector. The added resistivity times the thickness is for one such face on a film that is much thicker than the mean free path, and doesn't depend on that path. Both are means over the current's directions in the face, unless one is named. A point defect's cross-section is the rise in drift_lost over the flat bare face's, times the area for each defect. The atoms are frozen. Left out are roughness on scales beyond the cell, any conduction by surface states or by a covering layer itself, collisions while an electron lingers at the face, and a thin film's own quantised bands. This method missed its lab check. The main method differed from 14 measured rises in resistivity of thin single-crystal films, of 6 elemental metals, by a factor of 1.8 on average (all too low), with a guessed roughness or cover and the other face diffuse. In the one magnet it was over fourfold too low. It differed from 12 measured effects of covering or roughening a face by a factor of 2.0 on average, and on differences between one metal's covers did hardly better than predicting none. Nearly all of those measurements are from one laboratory. No compound has a firm check. Earlier calculations of scattering at faces missed too. For adsorbates in eight small cells, a cutoff of 570 eV, a thicker slab and a denser self-consistent mesh each moved drift_lost by at most 1.5%, four times the summed k-points by at most 3% (but one bare face's by 7%), and a deeper and finer relaxation by at most 6%. Cells 1.5 times as wide moved it by at most 3% for four rough faces and by +13% for an oxidised one, and raised four lone adsorbates' cross-sections by 0 to 23%. A smearing of 0.2 eV can itself change a face's reflections. Quantum wave packets, in tight-binding models fitted to DFT, were run on wide unrelaxed films 4 to 10 nm thick, with a lifetime of 15 fs. Their rise over the bulk's resistivity was the following multiple of this model's for the same finite film: 1.07 to 1.4 for rough Cu(111) and Cu(100), 1.4 to 1.6 for rough Rh(111), 1.6 to 2.4 for rough Mo(100), 0.8 to 0.9 for flat Cu(111), 1.2 to 1.3 for flat Rh(111), and 1.6 to 1.9 for flat Mo(100). On flat Cu(100) they gave a rise of 2 to 4%, where this model gives under 0.5%."], "members": [{"member": "Rh(111)", "note": "It has one in each 100 Å².", "r²SCAN": 12.3, "PBEsol": 12.1, "LAK": 12.3}, {"member": "Rh(100)", "note": "It has one in each 116 Å².", "r²SCAN": 11.8, "PBEsol": 12.5, "LAK": 11.5}, {"member": "Rh(110)", "note": "It has one in each 123 Å².", "r²SCAN": 8.1, "PBEsol": 8.3, "LAK": 8.9}], "agreement": {"margin": 1.5, "all methods": {"on_each_member's_sign": {"agree": 3, "disagree": 0}, "on_each_pair's_order": {"agree": 2, "disagree": 0, "too_close_to_tell": 1}}, "PBEsol against r²SCAN": {"on_each_member's_sign": {"agree": 3, "disagree": 0}, "on_each_pair's_order": {"agree": 2, "disagree": 0, "too_close_to_tell": 1}, "mean_difference": 0.233, "mean_absolute_difference_as_percent_of_the_mean_size": 3.4, "mean_absolute_difference_in_changes_between_members_as_percent_of_their_mean_size": 21.4}, "LAK against r²SCAN": {"on_each_member's_sign": {"agree": 3, "disagree": 0}, "on_each_pair's_order": {"agree": 2, "disagree": 0, "too_close_to_tell": 1}, "mean_difference": 0.167, "mean_absolute_difference_as_percent_of_the_mean_size": 3.4, "mean_absolute_difference_in_changes_between_members_as_percent_of_their_mean_size": 26.2}}}, {"quantity": "the rise in resistivity times thickness for one defect on each nm², in µΩ cm nm", "methods_and_checks": ["Plane-wave PAW DFT in the DFT code gave the probabilities with which the face reflects each Bloch state at the Fermi level of a half-infinite crystal into each other one. Boltzmann's equation then gave what that costs a current along the face, with the crystal's own band velocities and one mean free path for all states. Nothing is fitted. Structures were relaxed in r²SCAN (with rVV10 under a sheet), in cells about 1 nm wide, but for steps and ordered layers. A learned potential first relaxed any defects and roughness, and annealed or melted any cover that was laid at random, which may have ordered. All methods share those structures. Faces and their endings were chosen by their geometry, and not by their energies. drift_lost is 0 for a face that keeps every electron's velocity along it, and 1 for a diffuse one, and it passes 1 where electrons are turned back. One minus it is the specularity that gives a thick film the same resistivity under Fuchs' boundary condition on this crystal's own Fermi surface. That isn't the one that the free-electron formula would fit, nor the share that keeps its wavevector. The added resistivity times the thickness is for one such face on a film that is much thicker than the mean free path, and doesn't depend on that path. Both are means over the current's directions in the face, unless one is named. A point defect's cross-section is the rise in drift_lost over the flat bare face's, times the area for each defect. The atoms are frozen. Left out are roughness on scales beyond the cell, any conduction by surface states or by a covering layer itself, collisions while an electron lingers at the face, and a thin film's own quantised bands. This method missed its lab check. The main method differed from 14 measured rises in resistivity of thin single-crystal films, of 6 elemental metals, by a factor of 1.8 on average (all too low), with a guessed roughness or cover and the other face diffuse. In the one magnet it was over fourfold too low. It differed from 12 measured effects of covering or roughening a face by a factor of 2.0 on average, and on differences between one metal's covers did hardly better than predicting none. Nearly all of those measurements are from one laboratory. No compound has a firm check. Earlier calculations of scattering at faces missed too. For adsorbates in eight small cells, a cutoff of 570 eV, a thicker slab and a denser self-consistent mesh each moved drift_lost by at most 1.5%, four times the summed k-points by at most 3% (but one bare face's by 7%), and a deeper and finer relaxation by at most 6%. Cells 1.5 times as wide moved it by at most 3% for four rough faces and by +13% for an oxidised one, and raised four lone adsorbates' cross-sections by 0 to 23%. A smearing of 0.2 eV can itself change a face's reflections. Quantum wave packets, in tight-binding models fitted to DFT, were run on wide unrelaxed films 4 to 10 nm thick, with a lifetime of 15 fs. Their rise over the bulk's resistivity was the following multiple of this model's for the same finite film: 1.07 to 1.4 for rough Cu(111) and Cu(100), 1.4 to 1.6 for rough Rh(111), 1.6 to 2.4 for rough Mo(100), 0.8 to 0.9 for flat Cu(111), 1.2 to 1.3 for flat Rh(111), and 1.6 to 1.9 for flat Mo(100). On flat Cu(100) they gave a rise of 2 to 4%, where this model gives under 0.5%."], "members": [{"member": "Rh(111)", "note": "It has one in each 100 Å².", "r²SCAN": 0.64, "PBEsol": 0.63, "LAK": 0.64}, {"member": "Rh(100)", "note": "It has one in each 116 Å².", "r²SCAN": 0.79, "PBEsol": 0.84, "LAK": 0.76}, {"member": "Rh(110)", "note": "It has one in each 123 Å².", "r²SCAN": 0.48, "PBEsol": 0.5, "LAK": 0.53}], "agreement": {"margin": 0.2, "all methods": {"on_each_member's_sign": {"agree": 3, "disagree": 0}, "on_each_pair's_order": {"agree": 1, "disagree": 0, "too_close_to_tell": 2}}, "PBEsol against r²SCAN": {"on_each_member's_sign": {"agree": 3, "disagree": 0}, "on_each_pair's_order": {"agree": 1, "disagree": 0, "too_close_to_tell": 2}, "mean_difference": 0.02, "mean_absolute_difference_as_percent_of_the_mean_size": 4.2, "mean_absolute_difference_in_changes_between_members_as_percent_of_their_mean_size": 19.4}, "LAK against r²SCAN": {"on_each_member's_sign": {"agree": 3, "disagree": 0}, "on_each_pair's_order": {"agree": 1, "disagree": 0, "too_close_to_tell": 2}, "mean_difference": 0.00667, "mean_absolute_difference_as_percent_of_the_mean_size": 4.2, "mean_absolute_difference_in_changes_between_members_as_percent_of_their_mean_size": 25.8}}}]}